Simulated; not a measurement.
{"formula": "Mg5Te4S", "space_group": "P3m1", "property": "lattice thermal conductivity", "of": {"temperature_K": 300}, "method": {"name": "the phonons' Boltzmann equation with three-phonon, four-phonon and isotope scattering, and wave-like tunnelling between branches, on forces from r²SCAN+rVV10", "program": "The DFT code, phono3py 4.13 and FourPhonon 1.3, with our own scripts for the force constants", "known_error": "In our test of r²SCAN near 300 K on 44 crystals that are bonded in three dimensions, it lay typically 13% above single crystals' measured values and 50% above polycrystals', and one in ten was off by a factor of 2."}, "notes": ["Te and S are ordered here on sites with like surroundings, over which a real sample may mix them at random. The conductivity is the ordered model's. Scattering by disorder is left out, so the disordered alloy's may be several times lower, above all where it mixes unlike masses.", "The conductivity is a mean over directions, for the perfect lattice as it is at 0 K, whether or not that survives to this temperature.", "The force constants were fitted to the forces in 70 randomly displaced supercells, with Born charges found by perturbation theory with r²SCAN.", "The strongest bonds set the cubic forces' share, which says little of a loosely held atom.", "The carriers' medians are weighted by the heat that each mode carries, and that of the free path needn't be the product of the other two. These medians follow whichever modes still carry the heat, so more scattering can raise them.", "Branches are counted from the lowest at each wavevector.", "The phonons' mesh has 363 wavevectors, and a listed mode's share of the heat is that of all its equivalent wavevectors together. The modes nearest Γ also stand for the longer waves that the mesh misses, so their shares, and those of the lowest frequencies, depend on the mesh. The four-phonon rates are sampled at random, so the lifetime and share of a mode that is scattered mostly that way can be far off.", "Tunnelling between branches is in the conductivity, and is left out of the shares of the heat and of the medians.", "An element's sites are numbered in the order in which the structure lists them.", "Wavevectors q are in the reciprocal axes of the conventional cell.", "The values leave out spin–orbit coupling.", "The remaining notes are on the crystal's structure and ground state.", "The gap in r²SCAN+rVV10 is typically 20 to 30% too narrow, by our tests.", "With spin–orbit coupling a gap in r²SCAN+rVV10 is usually too narrow, so it needn't be nearer the real one than the gap without."], "caution": "Some of these results are doubtful; see the notes after them.", "structure": {"cell": {"a": 4.452, "c": 36.175}, "sites": [["Mg", "1a", 0, 0, 0], ["Mg", "1a", 0, 0, 0.1863], ["Mg", "1a", 0, 0, 0.3727], ["Mg", "1a", 0, 0, 0.5818], ["Mg", "1a", 0, 0, 0.791], ["Mg", "1b", "1/3", "2/3", 0.0814], ["Mg", "1b", "1/3", "2/3", 0.2677], ["Mg", "1b", "1/3", "2/3", 0.4772], ["Mg", "1b", "1/3", "2/3", 0.6864], ["Mg", "1b", "1/3", "2/3", 0.8956], ["Te", "1a", 0, 0, 0.1091], ["Te", "1a", 0, 0, 0.2955], ["Te", "1a", 0, 0, 0.5046], ["Te", "1a", 0, 0, 0.7137], ["Te", "1a", 0, 0, 0.9228], ["Te", "1b", "1/3", "2/3", 0.4], ["Te", "1b", "1/3", "2/3", 0.6092], ["Te", "1b", "1/3", "2/3", 0.8183], ["S", "1b", "1/3", "2/3", 0.0144], ["S", "1b", "1/3", "2/3", 0.2007]], "relaxed_in": "r²SCAN+rVV10", "starting_structure": "a calculated one from the Alexandria database"}, "values": {"conductivity_W_per_m_K": 5.8, "conductivity_by_axis_W_per_m_K": {"a": 6.8, "b": 6.8, "c": 3.7}, "isotopically_pure_conductivity_W_per_m_K": 6.0, "conductivity_in_100_nm_grains_W_per_m_K": 3.3, "conductivity_by_axis_within_one_100_nm_grain_W_per_m_K": {"a": 4.3, "b": 4.3, "c": 1.4}, "frequency_below_which_heat_is_carried_in_100_nm_grains_cm-1": {"50%": 53, "90%": 107}, "percent_of_heat_by_the_lowest_three_branches_in_100_nm_grains": 15, "lattice_thermal_diffusivity_mm2_per_s": 4.7, "isochoric_heat_capacity_MJ_per_m3_K": 1.24, "heat_carriers": {"median_free_path_nm": 55, "median_speed_km_per_s": 1.7, "median_lifetime_ps": 29, "percent_of_heat_capacity_that_carries_half_the_heat": 2.0}, "frequency_below_which_heat_is_carried_cm-1": {"50%": 39, "90%": 84}, "percent_of_heat_by_frequency_cm-1": {"0 to 20": 17, "20 to 40": 36, "40 to 60": 23, "60 to 80": 13, "80 to 100": 4, "100 to 120": 2, "over 120": 5}, "percent_of_heat_by_branch": {"1": 6, "2": 10, "3": 5, "4": 7, "5": 8, "6": 4, "7 to 60": 59}, "modes_that_carry_the_most_heat": [{"branch": 5, "at": "q = (0, 0, 1/3)", "equivalent_wavevectors": 2, "frequency_cm-1": 13, "speed_km_per_s": 4.3, "lifetime_ps": 530, "percent_of_heat": 4.3}, {"branch": 8, "at": "q = (1/11, 0, 0)", "equivalent_wavevectors": 6, "frequency_cm-1": 32, "speed_km_per_s": 3.8, "lifetime_ps": 63, "percent_of_heat": 4.1}, {"branch": 8, "at": "q = (1/11, 0, 1/3)", "equivalent_wavevectors": 6, "frequency_cm-1": 34, "speed_km_per_s": 3.2, "lifetime_ps": 68, "percent_of_heat": 2.7}, {"branch": 2, "at": "q = (1/11, 0, 0)", "equivalent_wavevectors": 6, "frequency_cm-1": 15, "speed_km_per_s": 1.8, "lifetime_ps": 180, "percent_of_heat": 2.7}, {"branch": 10, "at": "q = (0, 0, 1/3)", "equivalent_wavevectors": 2, "frequency_cm-1": 27, "speed_km_per_s": 4.2, "lifetime_ps": 200, "percent_of_heat": 2.6}, {"branch": 9, "at": "q = (0, 1/11, 1/3)", "equivalent_wavevectors": 6, "frequency_cm-1": 34, "speed_km_per_s": 2.8, "lifetime_ps": 57, "percent_of_heat": 1.8}, {"branch": 1, "at": "q = (1/11, 0, 0)", "equivalent_wavevectors": 6, "frequency_cm-1": 14, "speed_km_per_s": 1.7, "lifetime_ps": 110, "percent_of_heat": 1.5}, {"branch": 4, "at": "q = (0, 1/11, 1/3)", "equivalent_wavevectors": 6, "frequency_cm-1": 20, "speed_km_per_s": 2.0, "lifetime_ps": 160, "percent_of_heat": 1.5}], "heat_capacity_weighted_anharmonic_linewidth_percent_of_frequency": 1.3, "cubic_forces_at_classical_thermal_displacements_percent_of_harmonic": 23, "four_phonon_percent_of_heat_carrying_phonons_scattering": 16, "tunnelling_percent_of_conductivity": 2}, "ground_state": {"method": "r²SCAN+rVV10", "program": "dft", "energy_above_hull_meV_per_atom": 50, "magnetic_order": "none"}, "notes_on_the_results": {"notes": ["The conductivity would be 21% higher without four-phonon scattering, and 2% lower in the relaxation-time approximation.", "Our own correction for the longest sound waves, which phono3py's mesh samples poorly, gives 5% of the conductivity.", "The grains' walls are taken to scatter every phonon. The conductivity in grains includes 0.12 W/(m K) of tunnelling, which was calculated again with the walls' scattering added to the modes' widths. The values by axis within one grain include tunnelling.", "By the fitted force constants, the lowest optical mode at Γ is 16 cm⁻¹, moving the atoms mostly perpendicular to c, with 75% of its kinetic energy on Te (19% on Te7 and 19% on Te1) and 19% on Mg; and the lowest mode of the waves that double the cell, at A, is 8 cm⁻¹, moving the atoms mostly perpendicular to c, with 71% of its kinetic energy on Te (19% on Te1 and 16% on Te5) and 20% on Mg. Under 40 cm⁻¹ the fit can be off by tens of cm⁻¹, and can hide a weak instability. A mode can be low because its atoms are heavy, so these shares needn't show which atom is held most loosely.", "In its harmonic spectrum, by frozen waves, a mode at Γ or on the zone's boundary is too soft, beside the calculation's noise, to be sure of its frequency or that it's real."]}, "run_times": {"this_property": ["Drawing of randomly displaced supercells: 2 s on 4 vCPUs (AMD EPYC).", "r²SCAN+rVV10 single point, 74 runs: from 15 s (80 atoms, 4 k-points) to 66 s (100 atoms, 12 k-points) on 16 vCPUs (AMD EPYC), summing to 40 min.", "r²SCAN DFPT permittivity and Born charges with their ground state (20 atoms, 36 k-points, further k-points of its own for the field's response): 85 s on 16 vCPUs (AMD EPYC).", "phono3py and FourPhonon, phonon Boltzmann transport with three-phonon scattering and randomly sampled four-phonon processes, after a fit of force constants to given forces (20 atoms, 363 three-phonon q-points): 7.0 min on 16 vCPUs (AMD EPYC).", "Together these used 13 vCPU-hours."]}}